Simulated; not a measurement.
{"formula": "Ca4Al2Si2O11", "space_group": "C2", "property": "point defect", "of": {"defect": "N on O's site", "site": ["O", "4c", 0.0163, 0.7931, 0.7535]}, "method": {"name": "r²SCAN supercell at one k-point, searched from several starting structures in PBEsol, relaxed in VASP, given its energies by single points in our DFT code, corrected for its size, and set against HSE06's band edges", "program": "VASP 6.6.1 for the supercells' structures, with our DFT code for their energies, our DFT code for the band edges and the permittivity, and pydefect 0.10.1 for the correction", "known_error": "Twenty-four acceptors' levels were 0.26 eV from measured ones on average, and mostly too deep; formation energies were 0.5 eV off for Schottky and Frenkel pairs, nearly all in halides, and a like calculation of neutral oxygen vacancies was 0.8 eV off. All those tests but the oxygen vacancies' had VASP's energies for the supercells, and not our DFT code's. The cells weren't relaxed again in our DFT code, which would usually change the energies only slightly. A capture's relaxation and emission peak are more sensitive to that."}, "notes": ["The remaining notes are on the crystal's structure and ground state.", "The gap in r²SCAN is typically 20 to 30% too narrow, by our tests."], "caution": "Some of these results are doubtful; see the notes after them.", "structure": {"cell": {"a": 9.146, "b": 5.206, "c": 9.125, "beta": 109.52}, "sites": [["Ca", "2a", 0, 0, 0], ["Ca", "2b", 0, 0.5685, 0.5], ["Ca", "4c", 0.2382, 0.5061, 0.2215], ["Al", "4c", 0.1277, 0.507, 0.8793], ["Si", "4c", 0.1095, 0.0157, 0.3389], ["O", "2a", 0, 0.5334, 0], ["O", "4c", 0.0163, 0.7931, 0.7535], ["O", "4c", 0.0203, 0.2893, 0.2812], ["O", "4c", 0.1662, 0.9541, 0.5193], ["O", "4c", 0.2249, 0.2251, 0.9906], ["O", "4c", 0.2483, 0.9957, 0.2622]], "relaxed_in": "r²SCAN", "starting_structure": "a calculated one from the Materials Cloud three-dimensional crystals database, as copied in the data set Massive Atomic Diversity"}, "values": {"host_band_gap_eV": 6.57, "stable_charges": [1, 0, -1], "transition_levels": [{"charges": "+1/0", "above_valence_band_eV": null, "below_conduction_band_eV": null}, {"charges": "0/-1", "above_valence_band_eV": 1.79, "below_conduction_band_eV": 4.77}], "formation_energy_with_fermi_level_at_valence_band_top_eV": {"+1": null, "0": 2.48, "-1": 4.27}, "formation_energy_with_fermi_level_in_mid_gap_eV": 0.99, "growth_for_these_energies": {"favours_the_defect": "most", "chemical_potentials_from_elements_at_0_K_eV": {"N": -1.03, "O": -4.04}, "in_equilibrium_with": ["the phases into which the crystal would decompose, in its place", "N₂ gas at 1000 K and 1 bar", "solid Ca₂SiO₄ from the Materials Project", "solid Ca₂Al₂SiO₇ from the Materials Project", "solid AlN from the Materials Project"]}, "unpaired_electrons": {"+1": null, "0": 1, "-1": 0}, "capture_of_a_carrier": {"charge_before": 0, "captures": "electron", "zero_phonon_line_eV": 4.77, "relaxation_energy_eV": null, "mean_phonon_energy_meV": null, "huang_rhys_factor": null, "classical_barrier_to_nonradiative_capture_eV": null, "emission_peak_if_radiative_eV": null, "emission_width_at_300_K_eV": null}}, "ground_state": {"method": "r²SCAN", "program": "our DFT code", "energy_above_hull_meV_per_atom": 34, "magnetic_order": "none"}, "notes_on_the_results": {"notes": ["Charges from +1 to −1 were calculated, in a supercell of 76 atoms whose images lie 10.4 Å apart. There, at one mean-value k-point, away from Γ, VASP relaxed 13 defect structures with PBEsol, and then, with r²SCAN, the best at each charge that the defect held. A relaxation stops, often at its first step in the second functional, once it is predicted to gain under 4 meV more in the first or 8 meV in the second, and that gain is counted. One that runs out of steps may have up to 50 meV left. The size correction (after Kumagai and Oba) uses a static permittivity of 11.6 to 19.1 by axis. Of three sites it is on the one that is lowest at a charge of −1, by 0.64 and 1.09 eV in PBEsol. Its other charges were started only there, and on another site its levels may differ. Of the six sites that O has, only three were calculated.", "Aligned by the mean electrostatic potential, HSE06's valence-band top lies 0.82 eV below r²SCAN's, and its conduction-band bottom 0.19 eV above r²SCAN's, whose gap is 5.56 eV with the supercell's settings. Unless it is said below, a deep level stays put while those edges move, so its depth changes by that edge's shift.", "The formation energies and levels are from single points in our DFT code with r²SCAN, at the same k-point, on the structures that VASP relaxed: the perfect cell's and the defect's at charges of +1, 0 and −1. The elements' energies are our DFT code's too, as the chemical potentials are. The structures, the spins, the orbitals that decide which states count and the relaxation that follows a capture are VASP's. So are r²SCAN's own gap and band edges above, and the energy by which the perfect crystal traps a carrier, which therefore compares only roughly with the energies here.", "At a charge of −1, it has 1 Si at 1.65 Å, 1 Al at 1.89 Å and 3 Ca at 2.45 to 2.48 Å, where O had 1 Si at 1.65 Å, 1 Al at 1.95 Å and 3 Ca at 2.45 to 2.55 Å. At a charge of 0, with one unpaired electron and 68% of the atoms' spin on one N, it has 1 Si at 1.72 Å, 1 Al at 1.95 Å and 3 Ca at 2.55 to 2.58 Å, where O had 1 Si at 1.65 Å, 1 Al at 1.95 Å and 3 Ca at 2.45 to 2.55 Å. At a charge of +1, with two unpaired electrons and 56% of the atoms' spin on one N, it has 1 Si at 1.76 Å, 1 Al at 1.96 Å and 2 Ca at 2.64 Å, where O had 1 Si at 1.65 Å, 1 Al at 1.95 Å and 2 Ca at 2.45 to 2.54 Å.", "These energies put the crystal 34 meV per atom above its competing phases of other formulas, so it is taken as level with them, which narrows the chemical potentials' range or fixes them.", "At a charge of 0 the defect can capture an electron from the conduction-band bottom, which frees 4.77 eV. The energy that the atoms then give to phonons is too sensitive to the small forces that were left on the initial structure, so it isn't given, and nor is what follows from it. Any error in HSE06's gap passes into these energies. The electron is taken from its band's edge, though by this method it first traps itself in this crystal, by 0.67 eV, which would lower the zero-phonon line by as much.", "N₂ and O₂ are taken as no richer than at 1000 K and 1 bar, and all else is at 0 K. With the Fermi level less than 2.30 eV below the conduction-band bottom its energy is below zero, so it would form until it had pushed the Fermi level back.", "By this method, the last hole at a charge of +1 is bound hardly more deeply, if at all, than one that traps itself in the perfect crystal, which gains 0.83 eV with its self-interaction avoided. So it may belong or pass to the host, and that charge may not be stable. Each charge's spin was chosen at a k-point that splits degenerate levels, and in PBEsol unless another came close there, so a higher one may be the true one. Only the nearest neighbours are listed, so longer bonds may be left out. HSE06 often makes so wide a gap too narrow, by a few tenths of an eV or, in the widest, by over 2 eV, so levels may lie further from one edge or both than is given, and one just inside the true gap may be missed. The edges' error also passes into the formation energies of charged states, and of those with a shallow or localised carrier.", "With two or more holes, this defect may have a lower structure than the search found, since the atoms around it can then bond or move in more ways than were tried. So the values that this is likeliest to change aren't given, and the others are for the structures that were found."]}, "run_times": {"this_property": ["Our DFT code, r²SCAN single point (19 atoms, 64 k-points): 16 s on 4 vCPUs (AMD EPYC).", "Our DFT code, HSE06 single point with band energies (19 atoms, 24 k-points, bands at 1 k-point): 52 s on 16 vCPUs (AMD EPYC).", "Our DFT code, r²SCAN single point with band energies (19 atoms, 98 k-points, bands at 4 k-points): 20 s on 4 vCPUs (AMD EPYC).", "Our DFT code, r²SCAN DFPT Γ-point phonons, permittivity and Born charges with their ground state (19 atoms, 64 k-points, further k-points of its own for the field's response): 36 s on 16 vCPUs (AMD EPYC).", "pydefect, finite-size charge corrections, 14 runs: 2 to 5 s each on 4 vCPUs, summing to 41 s.", "Our DFT code, r²SCAN single point, 4 runs (76 atoms, 1 k-point): from 22 s (charged cell) to 41 s (spin-polarised, charged cell) on 4 vCPUs (Intel Xeon), summing to 2.0 min.", "Its runs, timed or not, include those on the perfect crystal, and any on an element, but not those behind its hull of competing phases."]}}